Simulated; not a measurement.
{"formula": "Li4TlBr5", "space_group": "P3m1", "property": "electric field gradients and quadrupole couplings", "method": {"name": "r²SCAN+rVV10", "program": "dft", "known_error": "In our tests on 74 crystals, 83 quadrupole couplings of various elements lay typically 10% from the measured ones, and within 25% four times in five, though small ones can be far off."}, "notes": ["The gradients are for atoms at rest. Vzz is the tensor's principal value of largest size. A coupling is the size of eQVzz/h, for the isotope's tabulated quadrupole moment Q (Stone, IAEA, INDC(NDS)-0833, 2021). A site's number counts its element's sites in the structure's order.", "Spin–orbit coupling is left out, which can move the gradients at and beside Tl. In our tests it moved some heavy elements' by next to nothing, and Bi's in Bi₂Se₃ by over half.", "We haven't compared a gradient at Tl1 and Tl2 with measurement, so the known error doesn't cover it.", "The remaining notes are on the crystal's structure and ground state.", "Without spin–orbit coupling, the gap in r²SCAN+rVV10 of a halide of Tl or Pb is typically about 10% too narrow.", "With spin–orbit coupling a gap in r²SCAN+rVV10 is usually too narrow, so it needn't be nearer the real one than the gap without."], "structure": {"cell": {"a": 4.16, "c": 36.925}, "sites": [["Li", "1a", 0, 0, 0], ["Li", "1a", 0, 0, 0.1773], ["Li", "1a", 0, 0, 0.3551], ["Li", "1a", 0, 0, 0.5326], ["Li", "1a", 0, 0, 0.7664], ["Li", "1b", "1/3", "2/3", 0.0884], ["Li", "1b", "1/3", "2/3", 0.2662], ["Li", "1b", "1/3", "2/3", 0.444], ["Tl", "1b", "1/3", "2/3", 0.6458], ["Tl", "1b", "1/3", "2/3", 0.8792], ["Br", "1a", 0, 0, 0.1086], ["Br", "1a", 0, 0, 0.2864], ["Br", "1a", 0, 0, 0.4641], ["Br", "1a", 0, 0, 0.6973], ["Br", "1a", 0, 0, 0.9307], ["Br", "1b", "1/3", "2/3", 0.0197], ["Br", "1b", "1/3", "2/3", 0.1975], ["Br", "1b", "1/3", "2/3", 0.3753], ["Br", "1b", "1/3", "2/3", 0.5544], ["Br", "1b", "1/3", "2/3", 0.7878]], "relaxed_in": "r²SCAN+rVV10", "starting_structure": "a calculated one from the Alexandria database"}, "values": {"sites": {"Li1": {"Vzz_1e21_V_per_m2": 0.046, "asymmetry": 0.0, "isotope": "7Li", "quadrupole_coupling_size_MHz": 0.044, "highest_NQR_line_MHz": 0.022}, "Li2": {"Vzz_1e21_V_per_m2": 0.017, "asymmetry": 0.0, "isotope": "7Li", "quadrupole_coupling_size_MHz": 0.016, "highest_NQR_line_MHz": 0.008}, "Li3": {"Vzz_1e21_V_per_m2": 0.017, "asymmetry": 0.0, "isotope": "7Li", "quadrupole_coupling_size_MHz": 0.016, "highest_NQR_line_MHz": 0.008}, "Li4": {"Vzz_1e21_V_per_m2": 0.014, "asymmetry": 0.0, "isotope": "7Li", "quadrupole_coupling_size_MHz": 0.014, "highest_NQR_line_MHz": 0.007}, "Li5": {"Vzz_1e21_V_per_m2": 0.043, "asymmetry": 0.0, "isotope": "7Li", "quadrupole_coupling_size_MHz": 0.042, "highest_NQR_line_MHz": 0.021}, "Li6": {"Vzz_1e21_V_per_m2": 0.015, "asymmetry": 0.0, "isotope": "7Li", "quadrupole_coupling_size_MHz": 0.015, "highest_NQR_line_MHz": 0.007}, "Li7": {"Vzz_1e21_V_per_m2": 0.017, "asymmetry": 0.0, "isotope": "7Li", "quadrupole_coupling_size_MHz": 0.016, "highest_NQR_line_MHz": 0.008}, "Li8": {"Vzz_1e21_V_per_m2": 0.017, "asymmetry": 0.0, "isotope": "7Li", "quadrupole_coupling_size_MHz": 0.016, "highest_NQR_line_MHz": 0.008}, "Tl1": {"Vzz_1e21_V_per_m2": -13.3, "asymmetry": 0.0}, "Tl2": {"Vzz_1e21_V_per_m2": -13.3, "asymmetry": 0.0}, "Br1": {"Vzz_1e21_V_per_m2": -0.81, "asymmetry": 0.0, "Vzz_axis": "along c (towards a neighbouring Li)", "isotope": "79Br", "quadrupole_coupling_size_MHz": 6.01, "highest_NQR_line_MHz": 3.01}, "Br2": {"Vzz_1e21_V_per_m2": -0.83, "asymmetry": 0.0, "Vzz_axis": "along c (towards a neighbouring Li)", "isotope": "79Br", "quadrupole_coupling_size_MHz": 6.16, "highest_NQR_line_MHz": 3.08}, "Br3": {"Vzz_1e21_V_per_m2": -0.79, "asymmetry": 0.0, "Vzz_axis": "along c (towards a neighbouring Li)", "isotope": "79Br", "quadrupole_coupling_size_MHz": 5.87, "highest_NQR_line_MHz": 2.94}, "Br4": {"Vzz_1e21_V_per_m2": 7.25, "asymmetry": 0.0, "Vzz_axis": "along c (towards a neighbouring Li)", "isotope": "79Br", "quadrupole_coupling_size_MHz": 54.1, "highest_NQR_line_MHz": 27.0}, "Br5": {"Vzz_1e21_V_per_m2": 7.2, "asymmetry": 0.0, "Vzz_axis": "along c (towards a neighbouring Li)", "isotope": "79Br", "quadrupole_coupling_size_MHz": 53.7, "highest_NQR_line_MHz": 26.9}, "Br6": {"Vzz_1e21_V_per_m2": -1.19, "asymmetry": 0.0, "Vzz_axis": "along c (towards a neighbouring Li)", "isotope": "79Br", "quadrupole_coupling_size_MHz": 8.89, "highest_NQR_line_MHz": 4.44}, "Br7": {"Vzz_1e21_V_per_m2": -0.83, "asymmetry": 0.0, "Vzz_axis": "along c (towards a neighbouring Li)", "isotope": "79Br", "quadrupole_coupling_size_MHz": 6.18, "highest_NQR_line_MHz": 3.09}, "Br8": {"Vzz_1e21_V_per_m2": -0.82, "asymmetry": 0.0, "Vzz_axis": "along c (towards a neighbouring Li)", "isotope": "79Br", "quadrupole_coupling_size_MHz": 6.13, "highest_NQR_line_MHz": 3.06}, "Br9": {"Vzz_1e21_V_per_m2": -2.59, "asymmetry": 0.0, "Vzz_axis": "along c", "isotope": "79Br", "quadrupole_coupling_size_MHz": 19.3, "highest_NQR_line_MHz": 9.66}, "Br10": {"Vzz_1e21_V_per_m2": -2.88, "asymmetry": 0.0, "Vzz_axis": "along c", "isotope": "79Br", "quadrupole_coupling_size_MHz": 21.5, "highest_NQR_line_MHz": 10.7}}}, "ground_state": {"method": "r²SCAN+rVV10", "program": "dft", "energy_above_hull_meV_per_atom": 60, "magnetic_order": "none"}, "notes_on_the_results": {"notes": ["By Löwdin's projections, Br10's p orbital along the axis of Vzz holds 1.89 electrons, and the two across it 1.91 each on average; Br4's p orbital along the axis of Vzz holds 1.79 electrons, and the two across it 1.81 each on average; Br5's p orbital along the axis of Vzz holds 1.79 electrons, and the two across it 1.81 each on average. These counts move charge from anions to cations, so they compare only between sites with like neighbours, and to about 0.03 electron. In our tests an imbalance of under 0.2 electron followed the gradient poorly."]}, "run_times": {"this_property": ["r²SCAN+rVV10 single point with electric field gradients (20 atoms, 81 k-points): 16 s on 16 vCPUs (Intel Xeon).", "r²SCAN+rVV10 single point (20 atoms, 81 k-points): 32 s on 16 vCPUs (Intel Xeon).", "Together these used 13 vCPU-minutes."]}}